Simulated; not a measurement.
{"subject": "A step of wet etching: the Si–Cl bond of SiH(SiH₃)₂–Cl, attacked in water by HF₂⁻, with 3 further water molecules", "context": "The cluster is a free molecule that stands for one site of silicon after a halogen's etch, with no lattice to hold it. The etchant is met in buffered and dilute HF. Clusters and etchants are crossed systematically, so this needn't be a workable etch, and one step's rate isn't a film's etch rate.", "cluster_smiles": "[SiH3][SiH:1]([SiH3])[Cl:2]", "etchant_smiles": "[F-:3].F", "numbered_atoms": "1 is the centre, 2 leaves it, and 3 or an atom like it attacks. Protons on N, O, S and halogens are free to move, so the names are of the starting forms.", "total_charge": -1, "method": {"search": "A learned potential (OrbMol-v2), with a correction for the solvent that we fitted to DFT, searched at random for the complexes, intermediates and saddles, with protons passing directly or by way of the other molecules. It kept only paths on which the named etchant breaks the named bond, though a water may bind the centre too, and which leave the cluster's other bonds whole. So an attack by another of the molecules, on another bond or on a capping group may be faster. Most of that search ran on a quicker network that we taught to copy the potential, which then refined the lowest. All structures are closed shells, so no path by way of radicals, or of the solid's own electrons and holes, was searched.", "structures_and_vibrations": "B3LYP-D4 in PySCF, in a C-PCM continuum of water with SMD's radii (but at least 2 Å for metals), then converged the lowest candidates, followed each saddle downhill to both its ends by relaxations in short steps, and gave the vibrations, by differences of its forces. Its basis is def2-SVP on H to F, and def2-TZVP on heavier atoms without the main groups' f functions, with diffuse functions on N, chalcogens and halogens. Every structure, vibration and energy here is from DFT or beyond. ", "energies": "Final energies are single points by PySCF, in the def2-TZVPD basis with density fitting, in SMD's continuum of water at 25 °C, with SMD18's radii for Br and I and at least 2 Å for each metal. Elements past Kr have def2's scalar-relativistic core potentials, and there is no other relativity, no spin–orbit coupling and no counterpoise correction. The second continuum is C-PCM, with 1.2 times the van der Waals radii (1.32 Å for H, and at least 2.4 Å for metals) and no surface tensions. The values in a vacuum are on the same structures. There most ions with two or more negative charges don't bind their last electrons, which only the basis holds in. CCSD(T) is a composite estimate of its basis limit in a vacuum, with ωB97M-V's solvation energy added: Hartree–Fock in quadruple zeta, MP2's correlation extrapolated from triple and quadruple zeta (both by PySCF), and Psi4's DLPNO-CCSD(T) less its local MP2 in triple zeta, with its normal cut-offs, but for a tight one on pairs and looser ones on triples. The bases are jun-cc-pV(n+d)Z for H, B to F and Al to Cl, cc-pwCVnZ for the d block, and aug-cc-pwCVnZ less its highest diffuse shell for the heavier p block, with core potentials from Cu on. The d block's outer cores and the heavier p block's d shells are correlated, and other cores are frozen. On 14 small reactions of ours, the local approximation was 0.014 eV (0.6% of their mean size) from canonical CCSD(T) on average, and at most 0.04 eV (3%), and bound every complex a little too weakly.", "charges_and_bond_orders": "Charges, Wiberg's bond orders (both in intrinsic atomic orbitals) and frontier levels are ωB97M-V's in SMD. Atoms are numbered by their lines in that point's own structure, and angles are in degrees.", "free_energies": "A free energy adds to each method's energy the zero-point and thermal terms of a rigid rotor and harmonic oscillator, with Grimme's free-rotor entropy for soft modes, at 1 mol/L. Each state is the lowest arrangement that was found for it, with no symmetry number or entropy of conformers, so values are for one bond. Changes of conformer and of hydrogen bonds, the moves of protons away from an intermediate's centre or within the reactants' and products' complexes, and a metal's uptake of water are all taken to be fast.", "barriers_and_rates": "The barrier is the largest rise in free energy along the path, from the separate reactants, their complex, or any intermediate that is reached before that rise's top. B3LYP-D4, with estimated thermal terms, judges which minima off the path are so reached. But where such a minimum seemed deep enough to raise the barrier, and its way in lay within about 30 kJ/mol of that top, ωB97M-V at 25 °C settles it for all methods. Every method's barrier is along the path that is lowest by ωB97M-V, which needn't be its own lowest. Rates are Eyring's, with no tunnelling or recrossing. The continuum is that of pure water at 25 °C at every temperature, which is a rough stand-in for a hot or concentrated bath, and its own entropy is counted in the energy. Bringing molecules together costs a gas's entropy here, so a barrier from the separate reactants probably grows too fast with temperature, by roughly 15 kJ/mol in 100 K, and these rates give no reliable activation energy."}, "known_errors": "These calculations missed their check against measurements, in every method. On 31 measured rates of molecules in water, ωB97M-V's barriers are 13 kJ/mol (17%) off on average, which is over a hundredfold in rate. It orders 49 of 53 clearly different pairs of molecules' rates rightly, but its differences are about as far off as the measured ones are large. Against 19 etch rates of Si, Ge and their compounds, each taken as one site's barrier, it's 27 kJ/mol (30%) off, and orders only 16 of 21 clear pairs rightly, so it doesn't predict selectivities. Its 22 activation energies are 30 kJ/mol (51%) too low on average. No molecule tested an oxidation, fluoride's attack on Si, or any bond of Si or Ge but Si–O, and nothing tested HfO₂, ZrO₂, a low-k film or any III–V compound but AlN. In our own tests, three new searches in place of the one, with an earlier and less thorough way of following them up, moved 102 barriers by 4 kJ/mol (6%) on average, 13 of them by over 10, and by at most 26. Converging and vibrating the structures again in a triple-zeta basis on every atom moved 21 smaller cases' barriers by 1.2 kJ/mol (1.4%) on average, and by at most 4. The forces leave out the grid's response. Adding it, on a finer grid, moved 34 structures' free energies by 0.3 kJ/mol on average (0.4% of a typical barrier), and by at most 3.", "separate_reactants": {"about": "The zero of every level is the cluster alone at 1 mol/L, and the etchant together with its waters at 1 mol/L, each in the continuum. The etchant's waters are arranged as in a further search, for forms with fewer hydrogen bonds, whose softer vibrations lower the free energy. ", "cluster": {"centre": "Si2", "centre's_charge": 0.42, "centre's_neighbours": [{"atoms": "Si2–Cl4", "group": "Cl, which leaves", "length_ang": 2.118, "bond_order": 0.83, "charge": -0.38, "hydrogen_bonds_accepted": 0}, {"atoms": "Si2–Si1", "group": "SiH₃", "length_ang": 2.347, "bond_order": 0.98, "charge": 0.41, "angle_from_the_leaving_atom": 107}, {"atoms": "Si2–Si3", "group": "SiH₃", "length_ang": 2.347, "bond_order": 0.98, "charge": 0.41, "angle_from_the_leaving_atom": 107}, {"atoms": "Si2–H8", "group": "H", "length_ang": 1.485, "bond_order": 0.93, "charge": -0.12, "angle_from_the_leaving_atom": 106}], "highest_filled_eV": -9.65, "lowest_empty_eV": 0.705}, "etchant_with_its_waters": {"molecules": "HF₂⁻ + 3 H₂O", "highest_filled_eV": -11.33, "imaginary_modes_counted_as_real_per_cm": ["52i"]}}, "mechanism": "associative: the centre takes a new group, and the bond breaks afterwards", "lowest_path_found": [{"point": "the reactants' complex", "molecules": "Si₃H₇Cl + HF₂⁻ + 3 H₂O", "free_energy_at_25_C_kJ_per_mol": {"ωB97M-V": 27.2, "PBE0-D3(BJ)": 33.6, "r²SCAN-D4": 28.3, "LC-ωPBE-D3(BJ)": 34.6, "CCSD(T)": 34.8, "ωB97M-V in C-PCM": 26.1}, "energy_without_thermal_terms_by_ωB97M-V_kJ_per_mol": -43.6, "centre": "Si2", "centre's_charge": 0.45, "centre's_neighbours": [{"atoms": "Si2–Cl4", "group": "Cl, which leaves", "length_ang": 2.183, "bond_order": 0.72, "charge": -0.46, "hydrogen_bonds_accepted": 0}, {"atoms": "Si2–Si1", "group": "SiH₃", "length_ang": 2.343, "bond_order": 0.98, "charge": 0.41, "angle_from_the_leaving_atom": 103}, {"atoms": "Si2–Si3", "group": "SiH₃", "length_ang": 2.343, "bond_order": 0.98, "charge": 0.41, "angle_from_the_leaving_atom": 103}, {"atoms": "Si2–H13", "group": "H", "length_ang": 1.477, "bond_order": 0.93, "charge": -0.12, "angle_from_the_leaving_atom": 100}]}, {"point": "held point 1", "what": "No lower saddle was found for this part, in which Si2–F5 forms and H17 moves from F5 to F6. In its place this is the structure relaxed with Si2–F5 held apart, from which DFT falls to the bonded side when it's let go.", "force_left_on_that_bond_eV_per_ang": 0.04, "free_energy_at_25_C_kJ_per_mol": {"ωB97M-V": 37.3, "PBE0-D3(BJ)": 38.7, "r²SCAN-D4": 33.3, "LC-ωPBE-D3(BJ)": 40.4, "CCSD(T)": 44.4, "ωB97M-V in C-PCM": 36.9}, "energy_without_thermal_terms_by_ωB97M-V_kJ_per_mol": -28.5, "centre": "Si2", "centre's_charge": 0.42, "centre's_neighbours": [{"atoms": "Si2–Cl4", "group": "Cl, which leaves", "length_ang": 2.132, "bond_order": 0.81, "charge": -0.39, "hydrogen_bonds_accepted": 0}, {"atoms": "Si2–Si1", "group": "SiH₃", "length_ang": 2.346, "bond_order": 0.98, "charge": 0.4, "angle_from_the_leaving_atom": 105}, {"atoms": "Si2–Si3", "group": "SiH₃", "length_ang": 2.347, "bond_order": 0.98, "charge": 0.4, "angle_from_the_leaving_atom": 105}, {"atoms": "Si2–F5", "group": "FH", "length_ang": 3.279, "bond_order": 0, "charge": -0.62, "hydrogen_bonds_accepted": 1, "angle_from_the_leaving_atom": 169}, {"atoms": "Si2–H13", "group": "H", "length_ang": 1.476, "bond_order": 0.93, "charge": -0.11, "angle_from_the_leaving_atom": 104}]}, {"point": "intermediate 1", "what": "an adduct", "molecules": "Si₃H₇ClF⁻ + HF + 3 H₂O", "free_energy_at_25_C_kJ_per_mol": {"ωB97M-V": 0.8, "PBE0-D3(BJ)": 7.2, "r²SCAN-D4": 2.6, "LC-ωPBE-D3(BJ)": 12.3, "CCSD(T)": 8.7, "ωB97M-V in C-PCM": -11.1}, "energy_without_thermal_terms_by_ωB97M-V_kJ_per_mol": -73.1, "centre": "Si2", "centre's_charge": 0.61, "centre's_neighbours": [{"atoms": "Si2–Cl4", "group": "Cl, which leaves", "length_ang": 2.592, "bond_order": 0.34, "charge": -0.69, "hydrogen_bonds_accepted": 0}, {"atoms": "Si2–Si1", "group": "SiH₃", "length_ang": 2.34, "bond_order": 0.98, "charge": 0.38, "angle_from_the_leaving_atom": 82}, {"atoms": "Si2–Si3", "group": "SiH₃", "length_ang": 2.338, "bond_order": 0.98, "charge": 0.38, "angle_from_the_leaving_atom": 82}, {"atoms": "Si2–F5", "group": "F", "length_ang": 1.76, "bond_order": 0.42, "charge": -0.61, "hydrogen_bonds_accepted": 2, "angle_from_the_leaving_atom": 179}, {"atoms": "Si2–H13", "group": "H", "length_ang": 1.478, "bond_order": 0.93, "charge": -0.14, "angle_from_the_leaving_atom": 84}]}, {"point": "held point 2", "what": "No clearly lower saddle was found for this part, in which Si2–Cl4 breaks. So B3LYP-D4 held that bond at a series of lengths, and relaxed each structure from its neighbour, starting from an arrangement that the learned potential had searched for. All of that scan lies under a minimum with the bond whole, in another arrangement, so this is that minimum, with the bond held. Any barrier between the two arrangements isn't counted.", "scan's_lengths_ang": [2.61, 2.68, 2.83], "scan's_B3LYP-D4_energies_above_a_minimum_with_the_bond_whole_kJ_per_mol": [-7.9, -10.7, -14.0], "free_energy_at_25_C_kJ_per_mol": {"ωB97M-V": 1.2, "PBE0-D3(BJ)": 7.6, "r²SCAN-D4": 3.0, "LC-ωPBE-D3(BJ)": 12.7, "CCSD(T)": 9.1, "ωB97M-V in C-PCM": -10.6}, "energy_without_thermal_terms_by_ωB97M-V_kJ_per_mol": -73.1, "centre": "Si2", "centre's_charge": 0.61, "centre's_neighbours": [{"atoms": "Si2–Cl4", "group": "Cl, which leaves", "length_ang": 2.592, "bond_order": 0.34, "charge": -0.69, "hydrogen_bonds_accepted": 0}, {"atoms": "Si2–Si1", "group": "SiH₃", "length_ang": 2.34, "bond_order": 0.98, "charge": 0.38, "angle_from_the_leaving_atom": 82}, {"atoms": "Si2–Si3", "group": "SiH₃", "length_ang": 2.338, "bond_order": 0.98, "charge": 0.38, "angle_from_the_leaving_atom": 82}, {"atoms": "Si2–F5", "group": "F", "length_ang": 1.76, "bond_order": 0.42, "charge": -0.61, "hydrogen_bonds_accepted": 2, "angle_from_the_leaving_atom": 179}, {"atoms": "Si2–H13", "group": "H", "length_ang": 1.478, "bond_order": 0.93, "charge": -0.14, "angle_from_the_leaving_atom": 84}]}, {"point": "the products' complex", "molecules": "Si₃H₇F + Cl⁻ + HF + 3 H₂O", "free_energy_at_25_C_kJ_per_mol": {"ωB97M-V": -17.3, "PBE0-D3(BJ)": -11.8, "r²SCAN-D4": -16.4, "LC-ωPBE-D3(BJ)": -7.4, "CCSD(T)": -10.3, "ωB97M-V in C-PCM": -27.5}, "energy_without_thermal_terms_by_ωB97M-V_kJ_per_mol": -91.2, "centre": "Si2", "centre's_charge": 0.69, "centre's_neighbours": [{"atoms": "Si2–Cl4", "group": "Cl, which leaves", "length_ang": 2.982, "bond_order": 0.15, "charge": -0.69, "hydrogen_bonds_accepted": 2}, {"atoms": "Si2–Si1", "group": "SiH₃", "length_ang": 2.347, "bond_order": 0.97, "charge": 0.37}, {"atoms": "Si2–Si3", "group": "SiH₃", "length_ang": 2.347, "bond_order": 0.97, "charge": 0.37}, {"atoms": "Si2–F5", "group": "F", "length_ang": 1.674, "bond_order": 0.54, "charge": -0.62, "hydrogen_bonds_accepted": 0}, {"atoms": "Si2–H13", "group": "H", "length_ang": 1.479, "bond_order": 0.92, "charge": -0.15}]}], "barrier": {"at_25_C_kJ_per_mol": {"ωB97M-V": 37.3, "PBE0-D3(BJ)": 38.7, "r²SCAN-D4": 33.3, "LC-ωPBE-D3(BJ)": 40.4, "CCSD(T)": 44.4, "ωB97M-V in C-PCM": 36.9}, "range_over_the_methods_kJ_per_mol": 11.1, "that_range_as_percent_of_ωB97M-V's_barrier": 30, "by_ωB97M-V_it_runs": "from the separate reactants to held point 1", "its_parts_by_ωB97M-V_kJ_per_mol": {"energy_in_a_vacuum": -57.4, "the_continuum": 28.9, "zero_point_energy": 6.8, "thermal_enthalpy": -3.2, "minus_T_times_entropy": 62.2}, "the_same_rise_by_the_structures'_B3LYP-D4_kJ_per_mol": 43.1}, "rates": [{"celsius": 25, "barrier_by_ωB97M-V_kJ_per_mol": 37.3, "log10_of_the_rate_per_second_with_1_mol_per_L_of_etchant": {"ωB97M-V": 6.3, "PBE0-D3(BJ)": 6.0, "r²SCAN-D4": 7.0, "LC-ωPBE-D3(BJ)": 5.7, "CCSD(T)": 5.0, "ωB97M-V in C-PCM": 6.3}, "log10_of_the_dilute_rate_constant_from_the_separate_reactants_by_ωB97M-V_L_per_mol_s": 6.3}, {"celsius": 80, "barrier_by_ωB97M-V_kJ_per_mol": 48.7, "log10_of_the_rate_per_second_with_1_mol_per_L_of_etchant": {"ωB97M-V": 5.7, "PBE0-D3(BJ)": 5.5, "r²SCAN-D4": 6.3, "LC-ωPBE-D3(BJ)": 5.2, "CCSD(T)": 4.6, "ωB97M-V in C-PCM": 5.7}}], "net_reaction": {"about": "That bond's reaction with the neutral reagent, between separate molecules in the continuum with no explicit water, each at 1 mol/L but for water, which is pure. Against eight measured equilibria, ωB97M-V's net reactions are 28 kJ/mol (109%) too favourable for the four in which HF replaces a borate's OH, and 6 (47%) off on average for the rest. Against the NBS tables (Wagman et al., J. Phys. Chem. Ref. Data 11, Suppl. 2, 1982), ωB97M-V in SMD hydrates a lone HF 14 kJ/mol (43%) too weakly, and a water 4 kJ/mol (16%) too strongly, which by itself makes the side with HF too high.", "smiles": "F + [SiH3][SiH]([SiH3])Cl >> Cl + F[SiH]([SiH3])[SiH3]", "free_energy_at_25_C_kJ_per_mol": {"ωB97M-V": -15.4, "PBE0-D3(BJ)": -7.7, "r²SCAN-D4": -17.1, "LC-ωPBE-D3(BJ)": -12.8, "CCSD(T)": -13.3, "ωB97M-V in C-PCM": -18.8}, "energy_without_thermal_terms_by_ωB97M-V_kJ_per_mol": -9.7}, "starts_in_the_search": 10864, "doubts": ["Some of these results are doubtful; see the notes after them."], "series": ["Si–Cl, with H or SiH₃ on the centre, in which what changes is the number of SiH₃ groups on the centre", "SiH(SiH₃)₂–Cl with each etchant"], "structures_ang": {"the separate cluster": ["Si 1.080 1.039 1.339", "Si -0.654 0.572 -0.172", "Si -0.408 -1.462 -1.318", "Cl -2.437 0.428 0.962", "H 0.789 2.298 2.071", "H 1.196 -0.079 2.308", "H 2.358 1.181 0.593", "H -0.867 1.701 -1.113", "H -1.585 -1.696 -2.194", "H 0.826 -1.417 -2.145", "H -0.299 -2.565 -0.330"], "the reactants' complex": ["Si -2.121 -1.759 0.885", "Si -0.628 -0.108 1.616", "Si 1.556 -0.819 2.077", "Cl -1.402 0.438 3.583", "F 0.954 -2.658 -1.549", "F 0.214 -0.615 -0.593", "O 0.050 3.113 -2.212", "O 1.920 1.339 -1.286", "O -1.521 0.748 -2.256", "H -1.381 -3.019 0.617", "H -3.151 -2.041 1.921", "H -2.816 -1.341 -0.360", "H -0.736 1.200 0.938", "H 1.766 -2.195 1.559", "H 2.546 0.086 1.436", "H 1.817 -0.829 3.541", "H 0.640 -1.804 -1.138", "H -0.235 3.698 -1.494", "H 0.781 2.570 -1.825", "H 2.431 1.566 -0.494", "H 1.330 0.601 -1.004", "H -0.946 0.212 -1.672", "H -1.067 1.618 -2.288"], "held point 1": ["Si -0.197 -2.824 -0.880", "Si -1.268 -0.823 -0.285", "Si -2.087 0.453 -2.076", "Cl -3.007 -1.437 0.784", "F 1.530 0.457 -1.418", "F 0.577 2.443 -0.817", "O 1.284 0.321 2.928", "O 0.190 2.570 1.796", "O 2.571 -0.870 0.722", "H 0.981 -2.580 -1.747", "H 0.226 -3.550 0.345", "H -1.176 -3.665 -1.618", "H -0.505 -0.026 0.696", "H -1.029 0.749 -3.072", "H -3.161 -0.335 -2.737", "H -2.671 1.722 -1.571", "H 1.061 1.436 -1.130", "H 0.531 -0.234 3.181", "H 0.877 1.135 2.538", "H 0.339 2.550 0.816", "H 0.622 3.382 2.102", "H 2.115 -0.472 1.496", "H 2.197 -0.399 -0.053"], "intermediate 1": ["Si 0.266 -2.096 -1.018", "Si -1.577 -0.673 -0.790", "Si -2.067 0.818 -2.523", "Cl -2.649 -2.377 -2.423", "F -0.878 0.479 0.342", "F -0.122 1.100 4.628", "O 2.869 0.544 1.658", "O 0.470 -0.210 2.665", "O 1.495 1.740 -0.398", "H -0.053 -3.474 -0.559", "H 0.698 -2.158 -2.439", "H 1.437 -1.625 -0.221", "H -2.673 -1.088 0.111", "H -3.525 0.860 -2.811", "H -1.641 2.210 -2.190", "H -1.350 0.424 -3.764", "H 1.388 0.014 2.353", "H 3.369 -0.202 1.292", "H 0.122 0.570 3.806", "H 2.477 1.000 0.873", "H -0.103 0.012 1.903", "H 1.444 2.706 -0.337", "H 0.603 1.423 -0.157"], "held point 2": ["Si 0.266 -2.096 -1.018", "Si -1.577 -0.673 -0.790", "Si -2.067 0.818 -2.523", "Cl -2.649 -2.377 -2.423", "F -0.878 0.479 0.342", "F -0.122 1.100 4.628", "O 2.869 0.544 1.658", "O 0.470 -0.210 2.665", "O 1.495 1.740 -0.398", "H -0.053 -3.474 -0.559", "H 0.698 -2.158 -2.439", "H 1.437 -1.625 -0.221", "H -2.673 -1.088 0.111", "H -3.525 0.860 -2.811", "H -1.641 2.210 -2.190", "H -1.350 0.424 -3.764", "H 1.388 0.014 2.353", "H 3.369 -0.202 1.292", "H 0.122 0.570 3.806", "H 2.477 1.000 0.873", "H -0.103 0.012 1.903", "H 1.444 2.706 -0.337", "H 0.603 1.423 -0.157"], "the products' complex": ["Si -2.568 1.339 0.586", "Si -0.402 1.576 -0.287", "Si -0.263 1.654 -2.628", "Cl -1.166 -1.182 -1.127", "F 0.074 3.105 0.201", "F 3.004 0.193 2.643", "O 2.087 -1.781 1.579", "O 1.968 -1.531 -1.136", "O -0.618 -2.032 1.853", "H -3.560 1.097 -0.492", "H -2.654 0.240 1.583", "H -2.965 2.600 1.282", "H 0.614 0.726 0.369", "H 0.154 3.024 -3.052", "H -1.583 1.383 -3.251", "H 0.737 0.701 -3.172", "H 2.608 -0.625 2.187", "H 1.117 -1.866 1.770", "H 2.129 -1.703 0.591", "H 2.193 -2.341 -1.619", "H 0.989 -1.447 -1.225", "H -1.029 -1.354 2.411", "H -0.866 -1.776 0.933"]}, "notes_on_the_results": {"doubts": ["The highest point of the climb is held point 1, and no saddle, so the barrier is only a rough one."]}, "run_times": ["search by a learned potential (OrbMol-v2) plus a model of solvation, 7 runs (11 to 23 atoms): 21 to 1,112 s each on 16 vCPUs (AMD EPYC, Intel Xeon).", "convergence of saddles, with the descents to their ends, by B3LYP-D4 in C-PCM water, in PySCF, 2 runs (23 atoms): 321 to 362 s each on 8 vCPUs (AMD EPYC).", "relaxation of the lowest candidates by B3LYP-D4 in C-PCM water, in PySCF, 4 runs (23 atoms): 53 to 367 s each on 8 vCPUs (AMD EPYC, Intel Xeon).", "vibrations by B3LYP-D4 in C-PCM water, in PySCF, 5 runs (23 atoms): 467 to 727 s each on 16 vCPUs (AMD EPYC, Intel Xeon).", "def2-TZVPD single points in PySCF, in four functionals in SMD water, and in ωB97M-V also in C-PCM and a vacuum, 11 runs (2 to 23 atoms): 9 to 677 s each on 4 vCPUs (AMD EPYC, Intel Xeon).", "relaxed scan of a bond by B3LYP-D4 in C-PCM water, in PySCF, 2 runs (23 atoms): 111 to 1,038 s each on 8 vCPUs (AMD EPYC, Intel Xeon).", "relaxation of the lowest candidates by B3LYP-D4 in C-PCM water, in PySCF, 8 runs (2 to 12 atoms): 12 to 130 s each on 4 vCPUs (AMD EPYC, Intel Xeon).", "vibrations by B3LYP-D4 in C-PCM water, in PySCF, 7 runs (2 to 12 atoms): 7 to 206 s each on 4 vCPUs (AMD EPYC, Intel Xeon).", "search by a learned potential (OrbMol-v2) plus a model of solvation, 2 runs (2 atoms): 9 to 11 s each on 4 vCPUs (AMD EPYC)."]}